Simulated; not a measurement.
{"formula": "Ba2MgAl7", "space_group": "P-4m2", "property": "relaxed structure and formation energy", "method": {"name": "r²SCAN", "program": "dft", "known_error": "On alloys and other crystals with few anions or none in our tests, it missed measured formation enthalpies by 0.05 eV per atom and volumes by 1.5% on average. Its competing phases and elements may have used one too. Put on one zero, their energies agreed within 0.13 meV per atom in nine of ten, but about one magnetic run in fifty ended in another state."}, "notes": ["A learned potential took the relaxation's first steps, and DFT finished it. No distortion of lower symmetry was looked for, except any that an order of spins or orbitals brings, so the crystal may be unstable against one.", "The hull is built from a list of measured and predicted phases of these elements, in the same method. Most of those were relaxed by a learned potential and then loosely by DFT, which in a few left the potential's cell as it was.", "The states at the Fermi level are averaged over about 0.1 eV.", "A label such as Al1 counts that element's sites, in the structure's order.", "The formation energy is relative to bcc Ba, hcp Mg and fcc Al.", "Our list of phases has no other structure of this formula, so none was compared."], "values": {"formation_energy_eV_per_atom": -0.258, "energy_above_hull_meV_per_atom": 0, "cohesive_energy_eV_per_atom": 3.35, "band_gap_eV": 0.0, "states_at_fermi_level_per_eV_per_atom": 0.23, "unenhanced_sommerfeld_coefficient_mJ_per_K2_per_mol_of_atoms": 0.55, "density_g_per_cm3": 3.33, "volume_Å3_per_atom": 24.36, "magnetic_order": "none", "dimensions_of_bonding": 3, "is_polar": false, "nearest_neighbours_Å": {"Al–Al": 2.7, "Mg–Al": 2.79, "Ba–Al": 3.5}, "neighbours": {"Ba": "14 Al at 3.50 to 3.76 Å and 2 Mg at 3.76 Å", "Mg": "8 Al (4 at 2.79 and 4 at 3.24 Å) and 4 Ba at 3.76 Å [distorted cuboctahedron]", "Al1": "4 Al at 2.79 Å, 4 Mg at 3.24 Å and 4 Ba at 3.76 Å [distorted cuboctahedron]", "Al2 and Al3": "8 Al (4 at 2.74 and 4 at 3.24 Å) and 4 Ba at 3.63 Å [distorted cuboctahedron]", "Al4": "5 Al (1 at 2.70 and 4 at 2.74 Å) and 4 Ba at 3.50 Å", "Al5": "3 Al (1 at 2.70 and 2 at 2.79 Å), 2 Mg at 2.79 Å and 4 Ba at 3.53 Å"}, "lowest_mixture_of_other_formulas": [{"formula": "BaAl4", "space_group": "I4/mmm", "share_of_atoms": 0.815, "formation_energy_eV_per_atom": -0.28, "structure_is_from": "the Materials Project"}, {"formula": "Ba2Mg17", "space_group": "R-3m", "share_of_atoms": 0.112, "formation_energy_eV_per_atom": -0.068, "structure_is_from": "the Materials Project"}, {"formula": "Ba21Al40", "space_group": "P31m", "share_of_atoms": 0.073, "formation_energy_eV_per_atom": -0.298, "structure_is_from": "the Materials Project"}], "energy_above_that_mixture_meV_per_atom": 0}, "structure": {"cell": {"a": 4.587, "c": 11.58}, "sites": [["Ba", "2g", 0, 0.5, 0.2571], ["Mg", "1a", 0, 0, 0], ["Al", "1b", 0.5, 0.5, 0], ["Al", "1c", 0.5, 0.5, 0.5], ["Al", "1d", 0, 0, 0.5], ["Al", "2g", 0, 0.5, 0.6291], ["Al", "2g", 0, 0.5, 0.8626]], "relaxed_in": "r²SCAN", "before_relaxation": {"source": "a calculated one from the Alexandria database", "space_group": "P-4m2", "cell": {"a": 4.607, "c": 11.526}, "sites": [["Ba", "2g", 0, 0.5, 0.2565], ["Mg", "1a", 0, 0, 0], ["Al", "1b", 0.5, 0.5, 0], ["Al", "1c", 0.5, 0.5, 0.5], ["Al", "1d", 0, 0, 0.5], ["Al", "2g", 0, 0.5, 0.6288], ["Al", "2g", 0, 0.5, 0.8626]]}}, "notes_on_the_results": {"notes": ["The relaxed crystal is itself among the listed phases, one from Alexandria.", "No moments survive from a start with parallel spins."]}, "run_times": {"relaxation_and_ground_state": ["The learned potential PET-MAD, first guess at the structure, which DFT may not use (10 atoms): 10 s on 4 vCPUs (Intel Xeon).", "r²SCAN single point, 4 runs (10 atoms): from 13 s (128 k-points, light settings) to 24 s (384 k-points) on 4 vCPUs (AMD EPYC), summing to 73 s.", "r²SCAN relaxation (10 atoms, 192 k-points, 5 steps): 10 s on 16 vCPUs (AMD EPYC).", "r²SCAN single point with band energies (10 atoms, 196 k-points, bands at 101 k-points): 13 s on 16 vCPUs (AMD EPYC).", "Together these used 12 vCPU-minutes."]}}